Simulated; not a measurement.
{"formula": "SrIn2P2", "space_group": "P2_1/m", "property": "band gap under pressure", "method": {"name": "r²SCAN+rVV10, from cells of slightly less and more volume with the shape and atoms relaxed, at 0 K", "program": "dft", "known_error": "In our tests of r²SCAN on nine mostly stiff crystals without moments, the gap's dE/d ln V was on average 1.0 eV from the measured one and its dE/dP 7 meV per GPa, though a soft crystal's error per GPa can be many times that."}, "caution": "The crystal's structure or ground state is in some doubt; see the notes after the results.", "structure": {"cell": {"a": 9.78, "b": 4.121, "c": 12.813, "beta": 94.15}, "sites": [["Sr", "2e", 0.0588, 0.25, 0.344], ["Sr", "2e", 0.6481, 0.25, 0.9055], ["In", "2e", 0.0388, 0.25, 0.9034], ["In", "2e", 0.2645, 0.25, 0.7847], ["In", "2e", 0.4561, 0.25, 0.3349], ["In", "2e", 0.6928, 0.25, 0.4662], ["P", "2e", 0.1268, 0.25, 0.1038], ["P", "2e", 0.1622, 0.25, 0.5896], ["P", "2e", 0.5816, 0.25, 0.1557], ["P", "2e", 0.708, 0.25, 0.6687]], "relaxed_in": "r²SCAN+rVV10", "starting_structure": "a guess, made by putting other elements into another crystal's structure, and relaxing or resizing it with learned potentials"}, "values": {"gap_slope_with_pressure_meV_per_GPa": 39.8, "gap_slope_with_log_volume_eV": -1.9, "least_direct_gap_slope_with_log_volume_eV": -1.95, "hydrostatic_bulk_modulus_GPa": 47.7}, "ground_state": {"method": "r²SCAN+rVV10", "program": "dft", "energy_above_hull_meV_per_atom": 52, "band_gap_eV": 0.74, "magnetic_order": "none"}, "notes_on_the_results": {"notes": ["With 2% less and more volume (steps of 0.02 in ln V), and the shape and atoms relaxed, the pressure changes by +1.00 and −0.90 GPa, which is a bulk modulus of 47.7 GPa. Each 1% of volume changes a by 0.37%, b by 0.24% and c by 0.37%, and the angles too.", "The r²SCAN+rVV10 gap changes by +38 meV when squeezed and by −38 meV when stretched, so dE/d ln V is −1.90 eV and dE/dP is 39.8 meV per GPa.", "The least direct gap changes by +40 meV when squeezed and by −38 meV when stretched, so its dE/d ln V is −1.95 eV and its dE/dP is 40.9 meV per GPa.", "The remaining notes are on the crystal's structure and ground state.", "The crystal lies 52 meV per atom above another structure of this formula, a measured one (COD 2017324) in space group P6_3/mmc.", "At its size, the gap in r²SCAN+rVV10 is typically 20 to 40% too narrow, by our tests, and can be under half the real one."]}, "run_times": {"this_property": ["r²SCAN+rVV10 relaxation in a fixed cell, 7 runs (20 atoms, 84 k-points): from 27 s (3 steps) to 72 s (6 steps) on 16 vCPUs (Intel Xeon), summing to 5.7 min.", "r²SCAN+rVV10 single point with band energies, 3 runs (20 atoms, 48 k-points): from 18 s (bands at 34 k-points) to 25 s (bands at 52 k-points) on 16 vCPUs (Intel Xeon), summing to 61 s.", "Together these used 1.8 vCPU-hours."]}}